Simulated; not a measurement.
{"formula": "CaAl2Si2O7(OH)2·H2O", "space_group": "Pnma", "property": "relaxed structure and formation energy", "method": {"name": "r²SCAN", "program": "dft", "known_error": "On oxides and halides in our tests, it missed measured formation enthalpies by 0.07 eV per atom and volumes by 1% on average. Its competing phases and elements may have used any of our builds. Put on one zero, their energies agreed within 0.13 meV per atom in nine of ten, but about one magnetic run in fifty ended in another state."}, "notes": ["The hull is built from a list of measured and predicted phases of these elements, in the same method. Most of those were relaxed by a learned potential and then loosely by DFT, which in a few left the potential's cell as it was.", "The formation energy leaves out zero-point energy, which matters with so much hydrogen.", "A label such as Al1 counts that element's sites, in the structure's order.", "The gap in r²SCAN is typically 20 to 30% too narrow, by our tests."], "values": {"formation_energy_eV_per_atom": -2.566, "energy_above_hull_meV_per_atom": 0, "cohesive_energy_eV_per_atom": 5.53, "band_gap_eV": 6.0, "gap_is_direct": true, "least_direct_gap_eV": 6.0, "density_g_per_cm3": 3.1, "volume_Å3_per_atom": 8.86, "magnetic_order": "none", "dimensions_of_bonding": 3, "is_polar": false, "nearest_neighbours_Å": {"H–O": 0.96, "Si–O": 1.62, "Al–O": 1.87, "Ca–O": 2.38}, "neighbours": {"Ca": "8 O (6 at 2.38 to 2.47 and 2 at 2.95 to 3.00 Å) [4 more O at 3.50 to 3.53 Å]", "Al1 and Al2": "6 O at 1.87 to 1.98 Å [AlO₆ octahedron, angles 79 to 101°]", "H1": "1 O at 0.96 Å, facing 1 O at 2.03 Å (O–H···O 137°)", "H2": "1 O at 0.96 Å, facing 2 O at 2.35 Å (O–H···O 145°)", "H3 and H4": "1 O at 0.98 to 1.00 Å, facing 1 O at 1.58 to 1.68 Å (O–H···O 165 to 170°)", "Si1 and Si2": "4 O at 1.62 to 1.65 Å [SiO₄ tetrahedron, angles 101 to 115°]", "O1 and O6": "1 H at 0.96 to 0.98 Å and 2 Al at 1.87 to 1.88 Å (Al–O–Al 102 to 103°)", "O2": "1 Si at 1.64 Å, 2 Al at 1.98 Å and 1 Ca at 2.95 Å", "O3": "2 H at 0.96 and 1.00 Å (108° apart) and 1 Ca at 2.42 Å", "O4": "2 Si at 1.65 Å (136° apart) and 1 Ca at 2.47 Å", "O5": "1 Si at 1.65 Å and 2 Al at 1.95 Å", "O7 and O8": "1 Si at 1.62 Å, 1 Al at 1.89 to 1.91 Å (Si–O–Al 119°) and 1 Ca at 2.38 to 2.40 Å"}, "shortest_distances_of_other_pairs_Å": {"Al–Al": 2.93, "Al–Si": 3.03, "Si–Si": 3.06, "Ca–Si": 3.44, "Ca–Al": 3.64}, "lowest_mixture_of_other_formulas": [{"formula": "CaAlSiO4(OH)", "space_group": "P2_12_12_1", "share_of_atoms": 0.474, "formation_energy_eV_per_atom": -2.943, "structure_is_from": "the Materials Project"}, {"formula": "Al(OH)3", "space_group": "P2_12_12_1", "share_of_atoms": 0.368, "formation_energy_eV_per_atom": -1.881, "structure_is_from": "the Materials Project"}, {"formula": "SiO2", "space_group": "P3_221", "share_of_atoms": 0.158, "formation_energy_eV_per_atom": -3.021, "structure_is_from": "the Materials Project"}], "energy_above_that_mixture_meV_per_atom": -1}, "measured": ["Measured at 215 K: a = 13.111 Å, b = 5.851 Å and c = 8.777 Å (Sondergeld, American Mineralogist, 2005; COD 9003639). The relaxed volume is the same. In the measured cell, the relaxed fractional coordinates put every atom but H within 0.06 Å of its measured place, and every H within 0.34 Å. A measured place of H is often rough, above all where it was found with X-rays, which hardly see H and put it too near the atom that it is bonded to.", "Measured on CaAl2(OH)2Si2O7(H2O) (lawsonite, Cmcm): density 3.08 g/cm³.", "Measured on CaAl2Si2O7(OH)2(H2O) (lawsonite, Cmcm): density 3.1 g/cm³ (given as specific gravity).", "Measured on CaAl2Si2O7(OH)2(H2O) (lawsonite, Cmcm): formation enthalpy -4846.4 kJ/mol (298.15 K).", "Measured on CaAl2Si2O8(H2O)2 (lawsonite, Cmcm): formation enthalpy -1165.2 kcal/mol (298 K).", "Measured on CaAl2Si2O8(H2O)2 (lawsonite, Cmcm): formation enthalpy -4858.5 kJ/mol.", "Measured: volume 8.84 Å³/atom (155 K, diffraction).", "Measured: volume 8.86 Å³/atom (215 K, diffraction).", "Measured: volume 8.86 Å³/atom (233 K, diffraction)."], "structure": {"cell": {"a": 13.09, "b": 5.86, "c": 8.774}, "sites": [["Ca", "4c", 0.2486, 0.25, 0.0805], ["Al", "4a", 0, 0, 0], ["Al", "4b", 0, 0, 0.5], ["H", "4c", 0.1006, 0.25, 0.3198], ["H", "4c", 0.2167, 0.25, 0.4508], ["H", "4c", 0.3284, 0.25, 0.3801], ["H", "4c", 0.4716, 0.25, 0.2815], ["Si", "4c", 0.1345, 0.25, 0.7278], ["Si", "4c", 0.3685, 0.25, 0.73], ["O", "4c", 0.0395, 0.25, 0.3804], ["O", "4c", 0.0657, 0.25, 0.8847], ["O", "4c", 0.2537, 0.25, 0.3558], ["O", "4c", 0.2513, 0.25, 0.7994], ["O", "4c", 0.4374, 0.25, 0.8868], ["O", "4c", 0.4493, 0.25, 0.3887], ["O", "8d", 0.1157, 0.5219, 0.1288], ["O", "8d", 0.1208, 0.0266, 0.6211]], "relaxed_in": "r²SCAN", "before_relaxation": {"source": "a measured one from the Crystallography Open Database", "space_group": "Pnma", "cell": {"a": 13.111, "b": 5.851, "c": 8.777}, "sites": [["Ca", "4c", 0.2493, 0.25, 0.0824], ["Al", "4a", 0, 0, 0], ["Al", "4b", 0, 0, 0.5], ["H", "4c", 0.0755, 0.25, 0.3138], ["H", "4c", 0.213, 0.25, 0.431], ["H", "4c", 0.3151, 0.25, 0.392], ["H", "4c", 0.4614, 0.25, 0.2895], ["Si", "4c", 0.1341, 0.25, 0.7289], ["Si", "4c", 0.368, 0.25, 0.7304], ["O", "4c", 0.0424, 0.25, 0.3848], ["O", "4c", 0.0658, 0.25, 0.8859], ["O", "4c", 0.2514, 0.25, 0.3588], ["O", "4c", 0.251, 0.25, 0.7997], ["O", "4c", 0.4365, 0.25, 0.8874], ["O", "4c", 0.4493, 0.25, 0.3902], ["O", "8d", 0.1158, 0.5218, 0.1299], ["O", "8d", 0.1193, 0.0248, 0.6246]]}}, "notes_on_the_results": {"notes": ["DFT reaches this structure both by itself and after a learned potential has taken the relaxation's first steps. No distortion of lower symmetry was looked for, except any that an order of spins or orbitals brings, so the crystal may be unstable against one.", "Through its 8 O, Ca shares edges with 4 Al and 2 Si, and corners with 4 Si. Through its 6 O, each Al shares edges with 2 Ca and 2 Al, and corners with 4 Si. Through its 4 O, each Si shares an edge with 1 Ca, and corners with 2 Ca, 4 Al and 1 Si (Si–O–Si 136°).", "The formation energy is relative to fcc Ca, fcc Al, H₂ molecules, diamond Si and O₂ molecules.", "The Al(OH)₃ in the mixture lies 4 meV per atom below a measured form, which is in space group P2_1/c (COD 1200016).", "Another structure of this formula, a measured one (COD 9001707) in space group Pna2_1, lies 2 meV per atom below the crystal, which counts as a tie, and has nearly the same volume.", "The relaxed crystal is itself among the listed phases, one from the Materials Project, and the Materials Project or the COD lists a sample in its space group.", "No moments survive from a start with parallel spins.", "The band gap is direct, at Γ."]}, "run_times": {"relaxation_and_ground_state": ["The learned potential PET-MAD, first guess at the structure, which DFT may not use (76 atoms): 21 s on 4 vCPUs (Intel Xeon).", "r²SCAN single point, 3 runs (76 atoms): from 17 s (16 k-points, spin-polarised) to 20 s (60 k-points) on 16 vCPUs (AMD EPYC), summing to 57 s.", "r²SCAN relaxation, 2 runs (76 atoms): 12 s (12 k-points, 8 steps) and 14 s (16 k-points, 7 steps) on 16 vCPUs (AMD EPYC).", "r²SCAN single point with band energies, 2 runs (76 atoms, 16 k-points): 15 s (bands at 4 k-points) and 28 s (bands at 42 k-points) on 16 vCPUs (AMD EPYC).", "Together these used 35 vCPU-minutes."]}}